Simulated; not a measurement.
{"formula": "Sc8IrIn2", "space_group": "Immm", "property": "Mössbauer parameters", "of": {"nucleus": "193Ir"}, "method": {"name": "r²SCAN", "program": "dft", "known_error": "These runs use the DFT code's usual PAW data, as the ground state did."}, "notes": ["The hyperfine field rests on the calculated magnetic order, leaves out its orbital and dipolar parts, which can be as large, and isn't given as a value. It has hardly been tested at this nucleus, and may be several times off.", "Spin–orbit coupling is left out, which can move the gradients at and beside Ir and In. In our tests it moved some heavy elements' by next to nothing, and Bi's in Bi₂Se₃ by over half.", "The gradients are those of the magnetic state, whose order, uneven filling of the orbitals or slight distortion can give a site a gradient or an asymmetry that the structure's symmetry forbids.", "The remaining notes are on the crystal's structure and ground state.", "r²SCAN can give a metal moments that are too large, or that the real one lacks, and can choose the wrong order."], "values": {"sites": {"Ir": {"isomer_shift_mm_per_s": 2.31, "quadrupole_splitting_mm_per_s": -4.18, "Vzz_1e21_V_per_m2": -25.0, "asymmetry": 0.72, "Vzz_axis": "along a", "contact_hyperfine_field_T": null}}}, "structure": {"cell": {"a": 5.048, "b": 6.605, "c": 14.847}, "sites": [["Sc", "4g", 0, 0.2456, 0], ["Sc", "4i", 0, 0, 0.1866], ["Sc", "8l", 0, 0.2379, 0.3706], ["Ir", "2b", 0, 0.5, 0.5], ["In", "4j", 0.5, 0, 0.3143]], "relaxed_in": "r²SCAN", "starting_structure": "a calculated one from the Alexandria database"}, "ground_state": {"method": "r²SCAN", "program": "dft", "energy_above_hull_meV_per_atom": 60, "magnetic_order": "ferromagnetic"}, "notes_on_the_results": {"notes": ["The parameters are for atoms at rest. Velocities are for the γ ray of 73 keV. The splitting has the sign of eQVzz, for the ground level's tabulated quadrupole moment Q of +751 mb (Stone, IAEA, INDC(NDS)-0833, 2021).", "At Ir the calculation gives a contact hyperfine field of −22.8 T, counted as positive along the crystal's net spin moment.", "By Löwdin's projections in the DFT code, Ir's d orbitals hold 8.07 electrons, and dxy + dx²−y² − (dxz + dyz)/2 − dz² is 0.00, with z along the axis of Vzz. These counts move charge from anions to cations, so they compare only between sites with like neighbours, and to about 0.03 electron. A positive imbalance makes Vzz more positive, but uneven p orbitals, which aren't counted, often outweigh it.", "The isomer shift is against Ir metal, from the density at the nucleus by a straight line that is fitted to the measured shifts of 7 sites. So few sites make the known error itself unsure, and five of them are complex ions, which we calculated in salts of our own choice."]}, "run_times": {"this_property": ["r²SCAN single point with electric field gradients (11 atoms, 960 k-points, spin-polarised): 1.8 min on 16 vCPUs (Intel Xeon).", "r²SCAN single point with electric field gradients on a coarser k-mesh as a check (11 atoms, 432 k-points, spin-polarised): 4.5 min on 4 vCPUs (Intel Xeon).", "r²SCAN single point (11 atoms, 480 k-points, spin-polarised): 61 s on 16 vCPUs (AMD EPYC).", "Together these used 63 vCPU-minutes."]}}